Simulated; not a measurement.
{"material": "amorphous B₀.₈Ti₀.₂O₁.₁₆N₀.₂₉ on GaN", "family": "amorphous insulators on GaN and silicon carbide", "design": {"channel": "GaN", "host": "B", "guest": "Ti", "share": 0.2, "nitrogen": 0.2}, "what": "one periodic stack of amorphous B₀.₈Ti₀.₂O₁.₁₆N₀.₂₉ and GaN(0001), with two interfaces", "formula": "Ga120Ti11B44H18N138O70", "method": "Quenched from the melt with the learned potential PET-MAD, and partly relaxed in r²SCAN with the channel's inner planes held. The barriers use this stack's line-up, HSE06 edges for the channel, and dielectric-dependent PBE0 edges for the vibrating glass. The channel is two mirrored halves, whose backs are capped with hydrogen and face each other across a gap.", "check_against_measurements": {"summary": "Barriers for holes were compared with 18 photoemission values from three groups, mostly of simple oxides on GaN. A change of insulator within one group's values was 0.63 eV off, against 1.03 eV for predicting no change, but among the metal oxides alone it was hardly better than predicting no change. Barriers for electrons failed the same check (1.6 eV off, no better than no change), and oxynitrides, the interface's own dipole and the other properties are unchecked.", "properties": {"barrier for holes": {"bar": "missed, with an error in a change of 0.63 eV, where 0.5 was allowed and predicting no change gives 1.03", "least_change_taken_as_resolved": "0.65 eV"}}, "failed": {"barrier for electrons": "an error in a change of 1.63 eV, against a bar of 0.50 and 1.60 for predicting no change"}}, "known_limit": "Against 12 measured cases on GaN and SiC, ten of this method's conduction edges were within about 0.8 eV, as often high as low. MgO's was about 3 eV too low, and that of an oxide of Al and Ti 1.5 eV too high. So a change in the barrier for electrons between insulators was no better than predicting none.", "caveats": ["By our own rule, a cell is partly crystallised if its cations' strongest Bragg peak is over half a perfect crystal's. Glassy ones have 0.15 to 0.4 of it, and some lie between.", "The hybrid's gaps of these glasses can miss those of real films by about 2 eV either way. Silica's is 9.9 eV against a measured 8.9 (Afanas'ev and Stesmans, 2000), and MgO's barriers on GaN are 2.3 eV for holes and 0.1 for electrons, against a measured 1.2 and 2.8 (Supardan and colleagues, 2019)."], "quench_ps": 13.8, "partly_crystallised": false, "strongest_bragg_peak_of_the_cations": 0.131, "barriers_ev": {"electrons": 1.935, "holes": 0.833}, "r2scan_gap_at_one_k_point_ev": 1.527, "largest_force_left_ev_angstrom": 0.085, "structure_from_learned_potential": {"lattice_angstrom": [[9.567, 5.524, 0.0], [-9.567, 5.524, 0.0], [0.0, 0.0, 46.923]], "sites_fractional": [["Ga", 0.9941, 0.4945, 0.5983], ["Ga", 0.1669, 0.8338, 0.5967], ["Ga", 0.0045, 0.9918, 0.6021], ["Ga", 0.1591, 0.3324, 0.6012], ["Ga", 0.3331, 0.666, 0.5906], ["Ga", 0.3477, 0.173, 0.5966], ["Ga", 0.5024, 0.5004, 0.5935], ["Ga", 0.659, 0.8295, 0.5971], ["Ga", 0.4998, 0.9996, 0.5991], ["Ga", 0.6486, 0.3237, 0.5968], ["Ga", 0.8243, 0.6685, 0.5981], ["Ga", 0.8314, 0.1626, 0.599], ["N", 0.1626, 0.6626, 0.5846], ["N", 0.3362, 0.0013, 0.5838], ["N", 0.1693, 0.1666, 0.5878], ["N", 0.3296, 0.4961, 0.5847], ["N", 0.4963, 0.8341, 0.5818], ["N", 0.4966, 0.3359, 0.5795], ["N", 0.6645, 0.6704, 0.5819], ["N", 0.8353, 0.9954, 0.5868], ["N", 0.6671, 0.1647, 0.5848], ["N", 0.8243, 0.4963, 0.587], ["N", 0.9975, 0.8268, 0.5836], ["N", 0.9957, 0.3288, 0.5843], ["Ga", 0.1645, 0.6664, 0.5419], ["Ga", 0.3346, 0.0006, 0.5425], ["Ga", 0.1666, 0.1662, 0.5443], ["Ga", 0.3322, 0.4973, 0.542], ["Ga", 0.5013, 0.8352, 0.5411], ["Ga", 0.4996, 0.3329, 0.5399], ["Ga", 0.6674, 0.6679, 0.5414], ["Ga", 0.8346, 0.9994, 0.5439], ["Ga", 0.6671, 0.1661, 0.543], ["Ga", 0.8316, 0.4999, 0.5436], ["Ga", 0.9992, 0.833, 0.5427], ["Ga", 0.9994, 0.3321, 0.543], ["N", 0.0, 0.5, 0.529], ["N", 0.1667, 0.8333, 0.529], ["N", 0.0, 0.0, 0.529], ["N", 0.1667, 0.3333, 0.529], ["N", 0.3333, 0.6667, 0.529], ["N", 0.3333, 0.1667, 0.529], ["N", 0.5, 0.5, 0.529], ["N", 0.6667, 0.8333, 0.529], ["N", 0.5, 0.0, 0.529], ["N", 0.6667, 0.3333, 0.529], ["N", 0.8333, 0.6667, 0.529], ["N", 0.8333, 0.1667, 0.529], ["Ga", 0.0, 0.5, 0.4872], ["Ga", 0.1667, 0.8333, 0.4872], ["Ga", 0.0, 0.0, 0.4872], ["Ga", 0.1667, 0.3333, 0.4872], ["Ga", 0.3333, 0.6667, 0.4872], ["Ga", 0.3333, 0.1667, 0.4872], ["Ga", 0.5, 0.5, 0.4872], ["Ga", 0.6667, 0.8333, 0.4872], ["Ga", 0.5, 0.0, 0.4872], ["Ga", 0.6667, 0.3333, 0.4872], ["Ga", 0.8333, 0.6667, 0.4872], ["Ga", 0.8333, 0.1667, 0.4872], ["N", 0.1667, 0.6667, 0.4736], ["N", 0.3333, 1.0, 0.4736], ["N", 0.1667, 0.1667, 0.4736], ["N", 0.3333, 0.5, 0.4736], ["N", 0.5, 0.8333, 0.4736], ["N", 0.5, 0.3333, 0.4736], ["N", 0.6667, 0.6667, 0.4736], ["N", 0.8333, 1.0, 0.4736], ["N", 0.6667, 0.1667, 0.4736], ["N", 0.8333, 0.5, 0.4736], ["N", 0.0, 0.8333, 0.4736], ["N", 1.0, 0.3333, 0.4736], ["Ga", 0.1667, 0.6667, 0.4319], ["Ga", 0.3333, 1.0, 0.4319], ["Ga", 0.1667, 0.1667, 0.4319], ["Ga", 0.3333, 0.5, 0.4319], ["Ga", 0.5, 0.8333, 0.4319], ["Ga", 0.5, 0.3333, 0.4319], ["Ga", 0.6667, 0.6667, 0.4319], ["Ga", 0.8333, 1.0, 0.4319], ["Ga", 0.6667, 0.1667, 0.4319], ["Ga", 0.8333, 0.5, 0.4319], ["Ga", 0.0, 0.8333, 0.4319], ["Ga", 1.0, 0.3333, 0.4319], ["N", 0.0, 0.5, 0.4183], ["N", 0.1667, 0.8333, 0.4183], ["N", 0.0, 0.0, 0.4183], ["N", 0.1667, 0.3333, 0.4183], ["N", 0.3333, 0.6667, 0.4183], ["N", 0.3333, 0.1667, 0.4183], ["N", 0.5, 0.5, 0.4183], ["N", 0.6667, 0.8333, 0.4183], ["N", 0.5, 0.0, 0.4183], ["N", 0.6667, 0.3333, 0.4183], ["N", 0.8333, 0.6667, 0.4183], ["N", 0.8333, 0.1667, 0.4183], ["Ga", 0.0, 0.5, 0.3765], ["Ga", 0.1667, 0.8333, 0.3765], ["Ga", 0.0, 0.0, 0.3765], ["Ga", 0.1667, 0.3333, 0.3765], ["Ga", 0.3333, 0.6667, 0.3765], ["Ga", 0.3333, 0.1667, 0.3765], ["Ga", 0.5, 0.5, 0.3765], ["Ga", 0.6667, 0.8333, 0.3765], ["Ga", 0.5, 0.0, 0.3765], ["Ga", 0.6667, 0.3333, 0.3765], ["Ga", 0.8333, 0.6667, 0.3765], ["Ga", 0.8333, 0.1667, 0.3765], ["N", 0.1667, 0.6667, 0.3629], ["N", 0.3333, 1.0, 0.3629], ["N", 0.1667, 0.1667, 0.3629], ["N", 0.3333, 0.5, 0.3629], ["N", 0.5, 0.8333, 0.3629], ["N", 0.5, 0.3333, 0.3629], ["N", 0.6667, 0.6667, 0.3629], ["N", 0.8333, 1.0, 0.3629], ["N", 0.6667, 0.1667, 0.3629], ["N", 0.8333, 0.5, 0.3629], ["N", 0.0, 0.8333, 0.3629], ["N", 1.0, 0.3333, 0.3629], ["H", 0.3333, 1.0, 0.3412], ["H", 0.1667, 0.1667, 0.3412], ["H", 0.3333, 0.5, 0.3412], ["H", 0.5, 0.8333, 0.3412], ["H", 0.6667, 0.6667, 0.3412], ["H", 0.6667, 0.1667, 0.3412], ["H", 0.8333, 0.5, 0.3412], ["H", 0.0, 0.8333, 0.3412], ["H", 1.0, 0.3333, 0.3412], ["Ga", 0.9908, 0.4913, 0.0038], ["Ga", 0.1692, 0.8298, 0.9971], ["Ga", 0.9945, 0.9954, 0.001], ["Ga", 0.1707, 0.3201, 0.9959], ["Ga", 0.3247, 0.6617, 0.9994], ["Ga", 0.3311, 0.1593, 0.002], ["Ga", 0.4947, 0.4957, 0.9985], ["Ga", 0.6601, 0.8281, 0.0002], ["Ga", 0.4956, 0.9976, 0.0012], ["Ga", 0.658, 0.3301, 0.0016], ["Ga", 0.8315, 0.6658, 0.0082], ["Ga", 0.8223, 0.1585, 0.0007], ["N", 0.1572, 0.6602, 0.0141], ["N", 0.3295, 0.9915, 0.015], ["N", 0.1617, 0.1577, 0.0147], ["N", 0.3265, 0.494, 0.012], ["N", 0.494, 0.828, 0.0133], ["N", 0.4946, 0.3324, 0.0143], ["N", 0.6622, 0.6626, 0.0137], ["N", 0.8267, 0.9955, 0.0145], ["N", 0.6626, 0.1667, 0.0145], ["N", 0.827, 0.4964, 0.0158], ["N", 0.0021, 0.8308, 0.0131], ["N", 0.9979, 0.3239, 0.0114], ["Ga", 0.1665, 0.6673, 0.0554], ["Ga", 0.3328, 0.9987, 0.0557], ["Ga", 0.1664, 0.1665, 0.0555], ["Ga", 0.3315, 0.4985, 0.0542], ["Ga", 0.4988, 0.8326, 0.0551], ["Ga", 0.499, 0.3336, 0.0556], ["Ga", 0.6638, 0.666, 0.0561], ["Ga", 0.8326, 0.9995, 0.0556], ["Ga", 0.6662, 0.1665, 0.0559], ["Ga", 0.8326, 0.4982, 0.0573], ["Ga", 0.0035, 0.8355, 0.0558], ["Ga", 0.0008, 0.3307, 0.0546], ["N", 0.0, 0.5, 0.069], ["N", 0.1667, 0.8333, 0.069], ["N", 0.0, 0.0, 0.069], ["N", 0.1667, 0.3333, 0.069], ["N", 0.3333, 0.6667, 0.069], ["N", 0.3333, 0.1667, 0.069], ["N", 0.5, 0.5, 0.069], ["N", 0.6667, 0.8333, 0.069], ["N", 0.5, 0.0, 0.069], ["N", 0.6667, 0.3333, 0.069], ["N", 0.8333, 0.6667, 0.069], ["N", 0.8333, 0.1667, 0.069], ["Ga", 0.0, 0.5, 0.1107], ["Ga", 0.1667, 0.8333, 0.1107], ["Ga", 0.0, 0.0, 0.1107], ["Ga", 0.1667, 0.3333, 0.1107], ["Ga", 0.3333, 0.6667, 0.1107], ["Ga", 0.3333, 0.1667, 0.1107], ["Ga", 0.5, 0.5, 0.1107], ["Ga", 0.6667, 0.8333, 0.1107], ["Ga", 0.5, 0.0, 0.1107], ["Ga", 0.6667, 0.3333, 0.1107], ["Ga", 0.8333, 0.6667, 0.1107], ["Ga", 0.8333, 0.1667, 0.1107], ["N", 0.1667, 0.6667, 0.1243], ["N", 0.3333, 1.0, 0.1243], ["N", 0.1667, 0.1667, 0.1243], ["N", 0.3333, 0.5, 0.1243], ["N", 0.5, 0.8333, 0.1243], ["N", 0.5, 0.3333, 0.1243], ["N", 0.6667, 0.6667, 0.1243], ["N", 0.8333, 1.0, 0.1243], ["N", 0.6667, 0.1667, 0.1243], ["N", 0.8333, 0.5, 0.1243], ["N", 0.0, 0.8333, 0.1243], ["N", 1.0, 0.3333, 0.1243], ["Ga", 0.1667, 0.6667, 0.166], ["Ga", 0.3333, 1.0, 0.166], ["Ga", 0.1667, 0.1667, 0.166], ["Ga", 0.3333, 0.5, 0.166], ["Ga", 0.5, 0.8333, 0.166], ["Ga", 0.5, 0.3333, 0.166], ["Ga", 0.6667, 0.6667, 0.166], ["Ga", 0.8333, 1.0, 0.166], ["Ga", 0.6667, 0.1667, 0.166], ["Ga", 0.8333, 0.5, 0.166], ["Ga", 0.0, 0.8333, 0.166], ["Ga", 1.0, 0.3333, 0.166], ["N", 0.0, 0.5, 0.1797], ["N", 0.1667, 0.8333, 0.1797], ["N", 0.0, 0.0, 0.1797], ["N", 0.1667, 0.3333, 0.1797], ["N", 0.3333, 0.6667, 0.1797], ["N", 0.3333, 0.1667, 0.1797], ["N", 0.5, 0.5, 0.1797], ["N", 0.6667, 0.8333, 0.1797], ["N", 0.5, 0.0, 0.1797], ["N", 0.6667, 0.3333, 0.1797], ["N", 0.8333, 0.6667, 0.1797], ["N", 0.8333, 0.1667, 0.1797], ["Ga", 0.0, 0.5, 0.2214], ["Ga", 0.1667, 0.8333, 0.2214], ["Ga", 0.0, 0.0, 0.2214], ["Ga", 0.1667, 0.3333, 0.2214], ["Ga", 0.3333, 0.6667, 0.2214], ["Ga", 0.3333, 0.1667, 0.2214], ["Ga", 0.5, 0.5, 0.2214], ["Ga", 0.6667, 0.8333, 0.2214], ["Ga", 0.5, 0.0, 0.2214], ["Ga", 0.6667, 0.3333, 0.2214], ["Ga", 0.8333, 0.6667, 0.2214], ["Ga", 0.8333, 0.1667, 0.2214], ["N", 0.1667, 0.6667, 0.235], ["N", 0.3333, 1.0, 0.235], ["N", 0.1667, 0.1667, 0.235], ["N", 0.3333, 0.5, 0.235], ["N", 0.5, 0.8333, 0.235], ["N", 0.5, 0.3333, 0.235], ["N", 0.6667, 0.6667, 0.235], ["N", 0.8333, 1.0, 0.235], ["N", 0.6667, 0.1667, 0.235], ["N", 0.8333, 0.5, 0.235], ["N", 0.0, 0.8333, 0.235], ["N", 1.0, 0.3333, 0.235], ["H", 0.3333, 1.0, 0.2568], ["H", 0.1667, 0.1667, 0.2568], ["H", 0.3333, 0.5, 0.2568], ["H", 0.5, 0.8333, 0.2568], ["H", 0.6667, 0.6667, 0.2568], ["H", 0.6667, 0.1667, 0.2568], ["H", 0.8333, 0.5, 0.2568], ["H", 0.0, 0.8333, 0.2568], ["H", 1.0, 0.3333, 0.2568], ["O", 0.8458, 0.1917, 0.872], ["B", 0.7021, 0.6427, 0.7407], ["B", 0.0393, 0.3999, 0.6507], ["N", 0.1484, 0.3735, 0.6409], ["N", 0.025, 0.0197, 0.8084], ["B", 0.5042, 0.8345, 0.6457], ["B", 0.2905, 0.4032, 0.804], ["B", 0.4795, 0.6384, 0.826], ["O", 0.7253, 0.9577, 0.8068], ["O", 0.5653, 0.4882, 0.6289], ["N", 0.1726, 0.2502, 0.9573], ["O", 0.5134, 0.2512, 0.778], ["O", 0.9351, 0.1778, 0.7968], ["Ti", 0.4875, 0.3176, 0.6576], ["N", 0.6041, 0.5595, 0.7631], ["B", 0.5101, 0.5541, 0.9335], ["O", 0.267, 0.0545, 0.8488], ["B", 0.1388, 0.642, 0.855], ["B", 0.5138, 0.836, 0.8612], ["O", 0.6596, 0.3492, 0.7369], ["O", 0.4035, 0.5118, 0.7334], ["N", 0.0292, 0.9436, 0.6401], ["B", 0.8874, 0.3641, 0.7002], ["O", 0.6759, 0.3728, 0.9633], ["B", 0.6282, 0.0576, 0.948], ["B", 0.0119, 0.7191, 0.7849], ["O", 0.7989, 0.9041, 0.9058], ["O", 0.9905, 0.9208, 0.7102], ["O", 0.733, 0.7784, 0.7382], ["B", 0.7977, 0.4655, 0.9525], ["O", 0.8302, 0.0775, 0.6873], ["O", 0.1863, 0.078, 0.9227], ["B", 0.4561, 0.4961, 0.7589], ["N", 0.3259, 0.1392, 0.9631], ["O", 0.173, 0.275, 0.8079], ["B", 0.9731, 0.9646, 0.7363], ["O", 0.2865, 0.5247, 0.8756], ["O", 0.5162, 0.9544, 0.6359], ["O", 0.4591, 0.1851, 0.6848], ["Ti", 0.8082, 0.9635, 0.9437], ["O", 0.5692, 0.7675, 0.6328], ["B", 0.563, 0.288, 0.8054], ["B", 0.0455, 0.1583, 0.8025], ["B", 0.2484, 0.5164, 0.8477], ["O", 0.1001, 0.7781, 0.7125], ["O", 0.068, 0.6401, 0.8784], ["O", 0.99, 0.4729, 0.637], ["O", 0.1137, 0.7345, 0.8034], ["O", 0.8951, 0.3071, 0.7263], ["O", 0.8015, 0.7209, 0.6359], ["O", 0.1296, 0.5238, 0.8426], ["B", 0.9239, 0.8111, 0.6506], ["O", 0.8256, 0.143, 0.6383], ["O", 0.9507, 0.756, 0.6748], ["O", 0.0203, 0.6835, 0.7575], ["N", 0.5504, 0.9792, 0.8685], ["O", 0.2358, 0.7722, 0.8452], ["O", 0.5941, 0.4736, 0.6799], ["O", 0.5095, 0.0255, 0.9618], ["B", 0.2806, 0.4714, 0.7191], ["O", 0.9381, 0.408, 0.8985], ["B", 0.5246, 0.9994, 0.8989], ["O", 0.7365, 0.1718, 0.8158], ["N", 0.3894, 0.534, 0.6629], ["B", 0.1588, 0.9426, 0.6487], ["O", 0.0995, 0.1953, 0.8643], ["O", 0.6744, 0.4225, 0.8097], ["O", 0.39, 0.9534, 0.6962], ["N", 0.9436, 0.9331, 0.868], ["B", 0.3976, 0.6107, 0.8926], ["O", 0.4057, 0.5573, 0.918], ["O", 0.9232, 0.4698, 0.9637], ["N", 0.1895, 0.8216, 0.9565], ["O", 0.039, 0.3584, 0.95], ["O", 0.4943, 0.5144, 0.9606], ["Ti", 0.4602, 0.9178, 0.7498], ["B", 0.7992, 0.1012, 0.8059], ["B", 0.9723, 0.903, 0.7892], ["Ti", 0.7069, 0.5937, 0.7979], ["O", 0.9413, 0.9594, 0.9632], ["O", 0.7689, 0.5921, 0.724], ["B", 0.2255, 0.1599, 0.9473], ["Ti", 0.0979, 0.0458, 0.8469], ["O", 0.2744, 0.5725, 0.7028], ["B", 0.1329, 0.7608, 0.7396], ["O", 0.2039, 0.8662, 0.6345], ["O", 0.8248, 0.5623, 0.9323], ["O", 0.4044, 0.9909, 0.9073], ["N", 0.5022, 0.1887, 0.8286], ["N", 0.5116, 0.7835, 0.8326], ["B", 0.2815, 0.4, 0.6525], ["O", 0.7212, 0.3084, 0.8729], ["O", 0.3636, 0.4188, 0.7798], ["O", 0.7599, 0.1042, 0.9614], ["O", 0.3147, 0.2949, 0.6489], ["O", 0.5516, 0.1067, 0.7481], ["O", 0.1682, 0.3376, 0.7204], ["O", 0.6282, 0.5879, 0.9175], ["B", 0.8611, 0.8415, 0.8899], ["O", 0.9788, 0.1602, 0.9221], ["O", 0.2678, 0.8154, 0.7484], ["O", 0.484, 0.7471, 0.8847], ["B", 0.8385, 0.3073, 0.8812], ["B", 0.3607, 0.048, 0.6835], ["O", 0.6593, 0.8278, 0.961], ["B", 0.0704, 0.2584, 0.9413], ["O", 0.2315, 0.0135, 0.6727], ["B", 0.0139, 0.8164, 0.6997], ["O", 0.6862, 0.7754, 0.683], ["O", 0.5084, 0.2215, 0.6263], ["B", 0.0239, 0.4676, 0.9448], ["N", 0.9021, 0.749, 0.7948], ["B", 0.2005, 0.7008, 0.9479], ["B", 0.8592, 0.1716, 0.6653], ["O", 0.8499, 0.7175, 0.897], ["B", 0.3637, 0.0659, 0.8294], ["O", 0.3249, 0.9533, 0.811], ["B", 0.5768, 0.2381, 0.7539], ["O", 0.2824, 0.6597, 0.9617], ["Ti", 0.7198, 0.8912, 0.7106], ["N", 0.1033, 0.5894, 0.9274], ["N", 0.5421, 0.8797, 0.7178], ["O", 0.8283, 0.4444, 0.699], ["B", 0.5809, 0.8716, 0.8071], ["O", 0.9147, 0.0514, 0.7353], ["Ti", 0.597, 0.6134, 0.6588], ["B", 0.3608, 0.6272, 0.6788], ["N", 0.3387, 0.5146, 0.8252], ["Ti", 0.6369, 0.1565, 0.8481], ["Ti", 0.2935, 0.9978, 0.9369], ["B", 0.747, 0.4591, 0.7202], ["O", 0.6342, 0.038, 0.9189], ["Ti", 0.9815, 0.2181, 0.7136], ["B", 0.7614, 0.6195, 0.9163], ["N", 0.953, 0.3195, 0.6771], ["O", 0.5091, 0.8606, 0.7828], ["Ti", 0.9412, 0.1014, 0.8845], ["N", 0.4224, 0.772, 0.6717], ["B", 0.0358, 0.5499, 0.9007], ["B", 0.2256, 0.8213, 0.8193], ["O", 0.5936, 0.627, 0.8198], ["O", 0.0157, 0.9366, 0.7609], ["B", 0.4492, 0.8712, 0.6947]]}, "structure_after_r2scan": {"lattice_angstrom": [[9.567, 5.524, 0.0], [-9.567, 5.524, 0.0], [0.0, 0.0, 46.923]], "sites_fractional": [["Ga", 0.9978, 0.4974, 0.5985], ["Ga", 0.1707, 0.8381, 0.5971], ["Ga", 0.0067, 0.9937, 0.6026], ["Ga", 0.1632, 0.3355, 0.6016], ["Ga", 0.3361, 0.6678, 0.5916], ["Ga", 0.3507, 0.1756, 0.5972], ["Ga", 0.5058, 0.5026, 0.5939], ["Ga", 0.6612, 0.8306, 0.5972], ["Ga", 0.5033, 0.0017, 0.5994], ["Ga", 0.6525, 0.3256, 0.597], ["Ga", 0.8277, 0.6707, 0.5985], ["Ga", 0.8349, 0.1652, 0.5995], ["N", 0.1663, 0.6664, 0.5848], ["N", 0.3404, 0.0046, 0.5838], ["N", 0.1715, 0.1686, 0.5879], ["N", 0.333, 0.4983, 0.5847], ["N", 0.4989, 0.8356, 0.5819], ["N", 0.4996, 0.3378, 0.5798], ["N", 0.6682, 0.6723, 0.582], ["N", 0.8373, 0.9971, 0.587], ["N", 0.6705, 0.1663, 0.5848], ["N", 0.8276, 0.4985, 0.587], ["N", 0.0004, 0.8292, 0.5838], ["N", 0.9992, 0.3313, 0.5844], ["Ga", 0.1651, 0.6669, 0.5424], ["Ga", 0.3352, 0.0012, 0.5427], ["Ga", 0.1669, 0.1666, 0.5446], ["Ga", 0.3326, 0.4977, 0.5423], ["Ga", 0.5013, 0.8353, 0.5413], ["Ga", 0.4997, 0.333, 0.5403], ["Ga", 0.6679, 0.6681, 0.5417], ["Ga", 0.8349, 0.9997, 0.5442], ["Ga", 0.6675, 0.1661, 0.5432], ["Ga", 0.8319, 0.5001, 0.5438], ["Ga", 0.9995, 0.8332, 0.543], ["Ga", 0.9997, 0.3323, 0.5432], ["N", 0.0, 0.5, 0.529], ["N", 0.1667, 0.8333, 0.529], ["N", 0.0, 0.0, 0.529], ["N", 0.1667, 0.3333, 0.529], ["N", 0.3333, 0.6667, 0.529], ["N", 0.3333, 0.1667, 0.529], ["N", 0.5, 0.5, 0.529], ["N", 0.6667, 0.8333, 0.529], ["N", 0.5, 0.0, 0.529], ["N", 0.6667, 0.3333, 0.529], ["N", 0.8333, 0.6667, 0.529], ["N", 0.8333, 0.1667, 0.529], ["Ga", 0.0, 0.5, 0.4872], ["Ga", 0.1667, 0.8333, 0.4872], ["Ga", 0.0, 0.0, 0.4872], ["Ga", 0.1667, 0.3333, 0.4872], ["Ga", 0.3333, 0.6667, 0.4872], ["Ga", 0.3333, 0.1667, 0.4872], ["Ga", 0.5, 0.5, 0.4872], ["Ga", 0.6667, 0.8333, 0.4872], ["Ga", 0.5, 0.0, 0.4872], ["Ga", 0.6667, 0.3333, 0.4872], ["Ga", 0.8333, 0.6667, 0.4872], ["Ga", 0.8333, 0.1667, 0.4872], ["N", 0.1667, 0.6667, 0.4736], ["N", 0.3333, 1.0, 0.4736], ["N", 0.1667, 0.1667, 0.4736], ["N", 0.3333, 0.5, 0.4736], ["N", 0.5, 0.8333, 0.4736], ["N", 0.5, 0.3333, 0.4736], ["N", 0.6667, 0.6667, 0.4736], ["N", 0.8333, 1.0, 0.4736], ["N", 0.6667, 0.1667, 0.4736], ["N", 0.8333, 0.5, 0.4736], ["N", 0.0, 0.8333, 0.4736], ["N", 1.0, 0.3333, 0.4736], ["Ga", 0.1667, 0.6667, 0.4319], ["Ga", 0.3333, 1.0, 0.4319], ["Ga", 0.1667, 0.1667, 0.4319], ["Ga", 0.3333, 0.5, 0.4319], ["Ga", 0.5, 0.8333, 0.4319], ["Ga", 0.5, 0.3333, 0.4319], ["Ga", 0.6667, 0.6667, 0.4319], ["Ga", 0.8333, 1.0, 0.4319], ["Ga", 0.6667, 0.1667, 0.4319], ["Ga", 0.8333, 0.5, 0.4319], ["Ga", 0.0, 0.8333, 0.4319], ["Ga", 1.0, 0.3333, 0.4319], ["N", 0.0, 0.5, 0.4183], ["N", 0.1667, 0.8333, 0.4183], ["N", 0.0, 0.0, 0.4183], ["N", 0.1667, 0.3333, 0.4183], ["N", 0.3333, 0.6667, 0.4183], ["N", 0.3333, 0.1667, 0.4183], ["N", 0.5, 0.5, 0.4183], ["N", 0.6667, 0.8333, 0.4183], ["N", 0.5, 0.0, 0.4183], ["N", 0.6667, 0.3333, 0.4183], ["N", 0.8333, 0.6667, 0.4183], ["N", 0.8333, 0.1667, 0.4183], ["Ga", 0.0, 0.5, 0.3765], ["Ga", 0.1667, 0.8333, 0.3765], ["Ga", 0.0, 0.0, 0.3765], ["Ga", 0.1667, 0.3333, 0.3765], ["Ga", 0.3333, 0.6667, 0.3765], ["Ga", 0.3333, 0.1667, 0.3765], ["Ga", 0.5, 0.5, 0.3765], ["Ga", 0.6667, 0.8333, 0.3765], ["Ga", 0.5, 0.0, 0.3765], ["Ga", 0.6667, 0.3333, 0.3765], ["Ga", 0.8333, 0.6667, 0.3765], ["Ga", 0.8333, 0.1667, 0.3765], ["N", 0.1667, 0.6667, 0.3629], ["N", 0.3333, 1.0, 0.3629], ["N", 0.1667, 0.1667, 0.3629], ["N", 0.3333, 0.5, 0.3629], ["N", 0.5, 0.8333, 0.3629], ["N", 0.5, 0.3333, 0.3629], ["N", 0.6667, 0.6667, 0.3629], ["N", 0.8333, 1.0, 0.3629], ["N", 0.6667, 0.1667, 0.3629], ["N", 0.8333, 0.5, 0.3629], ["N", 0.0, 0.8333, 0.3629], ["N", 1.0, 0.3333, 0.3629], ["H", 0.3333, 1.0, 0.3412], ["H", 0.1667, 0.1667, 0.3412], ["H", 0.3333, 0.5, 0.3412], ["H", 0.5, 0.8333, 0.3412], ["H", 0.6667, 0.6667, 0.3412], ["H", 0.6667, 0.1667, 0.3412], ["H", 0.8333, 0.5, 0.3412], ["H", 0.0, 0.8333, 0.3412], ["H", 1.0, 0.3333, 0.3412], ["Ga", 0.9948, 0.4951, 0.0029], ["Ga", 0.174, 0.8364, 0.9968], ["Ga", 0.9988, 0.001, 0.0009], ["Ga", 0.176, 0.3255, 0.9962], ["Ga", 0.3295, 0.6678, 0.9991], ["Ga", 0.3365, 0.1651, 0.0016], ["Ga", 0.4995, 0.5017, 0.9976], ["Ga", 0.6649, 0.8336, 0.9994], ["Ga", 0.4998, 0.0022, 0.0006], ["Ga", 0.6624, 0.3348, 0.0006], ["Ga", 0.8346, 0.6692, 0.0074], ["Ga", 0.8259, 0.1631, 0.0009], ["N", 0.1605, 0.6644, 0.0137], ["N", 0.3342, 0.997, 0.0148], ["N", 0.1664, 0.1622, 0.0149], ["N", 0.3319, 0.5001, 0.0119], ["N", 0.4989, 0.8333, 0.0132], ["N", 0.5004, 0.3389, 0.014], ["N", 0.6662, 0.6679, 0.0136], ["N", 0.8304, 0.9997, 0.0145], ["N", 0.6659, 0.1714, 0.0145], ["N", 0.8312, 0.5001, 0.0154], ["N", 0.0051, 0.8349, 0.0129], ["N", 0.0018, 0.3282, 0.0116], ["Ga", 0.1667, 0.6676, 0.055], ["Ga", 0.3333, 0.9994, 0.0555], ["Ga", 0.1669, 0.1668, 0.0555], ["Ga", 0.3324, 0.4994, 0.054], ["Ga", 0.4995, 0.8334, 0.0548], ["Ga", 0.4998, 0.3345, 0.0552], ["Ga", 0.6641, 0.6666, 0.0557], ["Ga", 0.8327, 0.9999, 0.0555], ["Ga", 0.6663, 0.1671, 0.0557], ["Ga", 0.8328, 0.4985, 0.0568], ["Ga", 0.0037, 0.8359, 0.0555], ["Ga", 0.0012, 0.3314, 0.0544], ["N", 0.0, 0.5, 0.069], ["N", 0.1667, 0.8333, 0.069], ["N", 0.0, 0.0, 0.069], ["N", 0.1667, 0.3333, 0.069], ["N", 0.3333, 0.6667, 0.069], ["N", 0.3333, 0.1667, 0.069], ["N", 0.5, 0.5, 0.069], ["N", 0.6667, 0.8333, 0.069], ["N", 0.5, 0.0, 0.069], ["N", 0.6667, 0.3333, 0.069], ["N", 0.8333, 0.6667, 0.069], ["N", 0.8333, 0.1667, 0.069], ["Ga", 0.0, 0.5, 0.1107], ["Ga", 0.1667, 0.8333, 0.1107], ["Ga", 0.0, 0.0, 0.1107], ["Ga", 0.1667, 0.3333, 0.1107], ["Ga", 0.3333, 0.6667, 0.1107], ["Ga", 0.3333, 0.1667, 0.1107], ["Ga", 0.5, 0.5, 0.1107], ["Ga", 0.6667, 0.8333, 0.1107], ["Ga", 0.5, 0.0, 0.1107], ["Ga", 0.6667, 0.3333, 0.1107], ["Ga", 0.8333, 0.6667, 0.1107], ["Ga", 0.8333, 0.1667, 0.1107], ["N", 0.1667, 0.6667, 0.1243], ["N", 0.3333, 1.0, 0.1243], ["N", 0.1667, 0.1667, 0.1243], ["N", 0.3333, 0.5, 0.1243], ["N", 0.5, 0.8333, 0.1243], ["N", 0.5, 0.3333, 0.1243], ["N", 0.6667, 0.6667, 0.1243], ["N", 0.8333, 1.0, 0.1243], ["N", 0.6667, 0.1667, 0.1243], ["N", 0.8333, 0.5, 0.1243], ["N", 0.0, 0.8333, 0.1243], ["N", 1.0, 0.3333, 0.1243], ["Ga", 0.1667, 0.6667, 0.166], ["Ga", 0.3333, 1.0, 0.166], ["Ga", 0.1667, 0.1667, 0.166], ["Ga", 0.3333, 0.5, 0.166], ["Ga", 0.5, 0.8333, 0.166], ["Ga", 0.5, 0.3333, 0.166], ["Ga", 0.6667, 0.6667, 0.166], ["Ga", 0.8333, 1.0, 0.166], ["Ga", 0.6667, 0.1667, 0.166], ["Ga", 0.8333, 0.5, 0.166], ["Ga", 0.0, 0.8333, 0.166], ["Ga", 1.0, 0.3333, 0.166], ["N", 0.0, 0.5, 0.1797], ["N", 0.1667, 0.8333, 0.1797], ["N", 0.0, 0.0, 0.1797], ["N", 0.1667, 0.3333, 0.1797], ["N", 0.3333, 0.6667, 0.1797], ["N", 0.3333, 0.1667, 0.1797], ["N", 0.5, 0.5, 0.1797], ["N", 0.6667, 0.8333, 0.1797], ["N", 0.5, 0.0, 0.1797], ["N", 0.6667, 0.3333, 0.1797], ["N", 0.8333, 0.6667, 0.1797], ["N", 0.8333, 0.1667, 0.1797], ["Ga", 0.0, 0.5, 0.2214], ["Ga", 0.1667, 0.8333, 0.2214], ["Ga", 0.0, 0.0, 0.2214], ["Ga", 0.1667, 0.3333, 0.2214], ["Ga", 0.3333, 0.6667, 0.2214], ["Ga", 0.3333, 0.1667, 0.2214], ["Ga", 0.5, 0.5, 0.2214], ["Ga", 0.6667, 0.8333, 0.2214], ["Ga", 0.5, 0.0, 0.2214], ["Ga", 0.6667, 0.3333, 0.2214], ["Ga", 0.8333, 0.6667, 0.2214], ["Ga", 0.8333, 0.1667, 0.2214], ["N", 0.1667, 0.6667, 0.235], ["N", 0.3333, 1.0, 0.235], ["N", 0.1667, 0.1667, 0.235], ["N", 0.3333, 0.5, 0.235], ["N", 0.5, 0.8333, 0.235], ["N", 0.5, 0.3333, 0.235], ["N", 0.6667, 0.6667, 0.235], ["N", 0.8333, 1.0, 0.235], ["N", 0.6667, 0.1667, 0.235], ["N", 0.8333, 0.5, 0.235], ["N", 0.0, 0.8333, 0.235], ["N", 1.0, 0.3333, 0.235], ["H", 0.3333, 1.0, 0.2568], ["H", 0.1667, 0.1667, 0.2568], ["H", 0.3333, 0.5, 0.2568], ["H", 0.5, 0.8333, 0.2568], ["H", 0.6667, 0.6667, 0.2568], ["H", 0.6667, 0.1667, 0.2568], ["H", 0.8333, 0.5, 0.2568], ["H", 0.0, 0.8333, 0.2568], ["H", 1.0, 0.3333, 0.2568], ["O", 0.8739, 0.2155, 0.8719], ["B", 0.7185, 0.6577, 0.7412], ["B", 0.0506, 0.411, 0.651], ["N", 0.16, 0.3848, 0.641], ["N", 0.0516, 0.0484, 0.8093], ["B", 0.5108, 0.8362, 0.646], ["B", 0.315, 0.4294, 0.8066], ["B", 0.5028, 0.6663, 0.8272], ["O", 0.7486, 0.9856, 0.806], ["O", 0.569, 0.4931, 0.6292], ["N", 0.1841, 0.2629, 0.958], ["O", 0.5475, 0.2815, 0.779], ["O", 0.9608, 0.202, 0.795], ["Ti", 0.4955, 0.3233, 0.6575], ["N", 0.6268, 0.5784, 0.7645], ["B", 0.5307, 0.5796, 0.9332], ["O", 0.2978, 0.0875, 0.8484], ["B", 0.1578, 0.6707, 0.8549], ["B", 0.5389, 0.8667, 0.8612], ["O", 0.6694, 0.3578, 0.7347], ["O", 0.4212, 0.5101, 0.7346], ["N", 0.0322, 0.9476, 0.6406], ["B", 0.9043, 0.3778, 0.7007], ["O", 0.6877, 0.3795, 0.9625], ["B", 0.6409, 0.0741, 0.9481], ["B", 0.0339, 0.7479, 0.7855], ["O", 0.8244, 0.9289, 0.9054], ["O", 0.999, 0.9233, 0.7114], ["O", 0.7473, 0.7928, 0.7382], ["B", 0.8084, 0.4756, 0.9516], ["O", 0.8439, 0.0891, 0.6876], ["O", 0.1982, 0.0923, 0.9232], ["B", 0.4779, 0.5092, 0.7608], ["N", 0.3414, 0.1571, 0.9629], ["O", 0.1947, 0.3026, 0.8109], ["B", 0.9873, 0.976, 0.7369], ["O", 0.3062, 0.5644, 0.8765], ["O", 0.5238, 0.9565, 0.6358], ["O", 0.461, 0.1892, 0.6844], ["Ti", 0.8222, 0.9808, 0.9432], ["O", 0.5721, 0.7662, 0.6326], ["B", 0.5974, 0.3196, 0.8062], ["B", 0.0711, 0.186, 0.8031], ["B", 0.2702, 0.5489, 0.8484], ["O", 0.1086, 0.7807, 0.7128], ["O", 0.0831, 0.6638, 0.8781], ["O", 0.9996, 0.4822, 0.637], ["O", 0.1451, 0.7813, 0.8024], ["O", 0.9121, 0.32, 0.7266], ["O", 0.8084, 0.7227, 0.6362], ["O", 0.1518, 0.5549, 0.842], ["B", 0.9293, 0.8145, 0.6514], ["O", 0.838, 0.1536, 0.6386], ["O", 0.9581, 0.7613, 0.6753], ["O", 0.0342, 0.6991, 0.7588], ["N", 0.5719, 0.0091, 0.8684], ["O", 0.2543, 0.8016, 0.8456], ["O", 0.6089, 0.4781, 0.6794], ["O", 0.5205, 0.0375, 0.9618], ["B", 0.3005, 0.4766, 0.7202], ["O", 0.9695, 0.4306, 0.8985], ["B", 0.5429, 0.024, 0.8986], ["O", 0.7675, 0.202, 0.8159], ["N", 0.399, 0.5359, 0.6647], ["B", 0.163, 0.9504, 0.6495], ["O", 0.1283, 0.2238, 0.8667], ["O", 0.707, 0.4535, 0.8109], ["O", 0.3959, 0.9571, 0.6951], ["N", 0.9757, 0.9595, 0.8687], ["B", 0.4204, 0.6453, 0.8933], ["O", 0.4279, 0.5885, 0.9186], ["O", 0.9352, 0.4818, 0.9627], ["N", 0.2034, 0.8424, 0.9567], ["O", 0.071, 0.3898, 0.9501], ["O", 0.5165, 0.5327, 0.96], ["Ti", 0.4736, 0.9313, 0.7504], ["B", 0.8256, 0.1288, 0.8051], ["B", 0.9955, 0.9308, 0.7902], ["Ti", 0.7313, 0.6219, 0.7995], ["O", 0.9547, 0.9771, 0.9629], ["O", 0.7822, 0.6055, 0.724], ["B", 0.238, 0.1749, 0.9478], ["Ti", 0.1296, 0.079, 0.8474], ["O", 0.2964, 0.583, 0.7053], ["B", 0.1455, 0.7706, 0.7401], ["O", 0.2131, 0.8803, 0.6344], ["O", 0.8346, 0.5736, 0.9318], ["O", 0.4205, 0.0107, 0.9071], ["N", 0.5344, 0.2211, 0.8294], ["N", 0.5368, 0.8132, 0.833], ["B", 0.291, 0.406, 0.653], ["O", 0.7545, 0.3384, 0.8728], ["O", 0.3873, 0.4404, 0.7826], ["O", 0.7716, 0.1189, 0.9617], ["O", 0.3217, 0.2992, 0.648], ["O", 0.5515, 0.1185, 0.7484], ["O", 0.1856, 0.3433, 0.7195], ["O", 0.6491, 0.6162, 0.9169], ["B", 0.8897, 0.867, 0.8902], ["O", 0.9911, 0.1825, 0.9235], ["O", 0.2818, 0.8273, 0.7481], ["O", 0.5113, 0.7798, 0.8853], ["B", 0.8689, 0.3326, 0.881], ["B", 0.3641, 0.0515, 0.6838], ["O", 0.6727, 0.8434, 0.9604], ["B", 0.0868, 0.2794, 0.942], ["O", 0.2324, 0.0167, 0.674], ["B", 0.0219, 0.8197, 0.7005], ["O", 0.6955, 0.7833, 0.6829], ["O", 0.5182, 0.2266, 0.6266], ["B", 0.043, 0.4903, 0.944], ["N", 0.9239, 0.7773, 0.7955], ["B", 0.2155, 0.7226, 0.9479], ["B", 0.8722, 0.1831, 0.6657], ["O", 0.8749, 0.7421, 0.898], ["B", 0.3974, 0.0979, 0.8297], ["O", 0.3628, 0.9852, 0.812], ["B", 0.592, 0.2553, 0.7539], ["O", 0.2981, 0.6826, 0.9618], ["Ti", 0.7316, 0.9019, 0.7104], ["N", 0.1196, 0.6146, 0.9275], ["N", 0.5557, 0.8947, 0.7177], ["O", 0.8486, 0.4613, 0.6997], ["B", 0.6052, 0.8965, 0.807], ["O", 0.9275, 0.0615, 0.7349], ["Ti", 0.607, 0.6188, 0.6597], ["B", 0.3757, 0.6335, 0.6806], ["N", 0.3625, 0.5429, 0.827], ["Ti", 0.6672, 0.1862, 0.8481], ["Ti", 0.3081, 0.0156, 0.9365], ["B", 0.762, 0.4732, 0.72], ["O", 0.6509, 0.0614, 0.919], ["Ti", 0.9976, 0.2292, 0.7141], ["B", 0.7804, 0.6411, 0.916], ["N", 0.9645, 0.3309, 0.6772], ["O", 0.5316, 0.8776, 0.7825], ["Ti", 0.9686, 0.1272, 0.8855], ["N", 0.4345, 0.777, 0.6724], ["B", 0.0571, 0.5753, 0.9003], ["B", 0.2545, 0.8561, 0.8197], ["O", 0.6157, 0.654, 0.8208], ["O", 0.039, 0.9631, 0.7618], ["B", 0.4596, 0.8792, 0.6947]]}, "definitions": "The barrier for holes is the channel's valence edge less the insulator's, and that for electrons is the insulator's conduction edge less the channel's. By our own rule, the glass's valence edge passes over one filled level for every 20 anions, which in oxides usually puts it 0.2 to 0.7 eV under the highest, and with nitrogen can put it further. Its conduction edge passes over up to as many empty levels that are spread over fewer than ten atoms.", "run_times": ["r²SCAN and HSE06 on the channel's crystal (4 atoms): 11 s on 16 vCPUs (Intel Xeon).", "melt, quench and vibrations of the glass with PET-MAD, 6 runs (135 atoms): 2,912 to 3,465 s each on 4 vCPUs (AMD EPYC).", "r²SCAN relaxation of the glass in the DFT code, 6 runs (135 atoms): 243 to 1,146 s each on 16 vCPUs (AMD EPYC, Intel Xeon).", "levels of the glass in the DFT code, once with HSE06 and twice with dielectric-dependent PBE0, 6 runs (135 atoms): 278 to 754 s each on 16 vCPUs (AMD EPYC, Intel Xeon).", "melt and quench of the insulator on the channel with PET-MAD, 10 runs (311 atoms): 881 to 1,618 s each on 16 vCPUs (AMD EPYC, Intel Xeon).", "r²SCAN relaxation of the stack in the DFT code, 10 runs (401 atoms): 342 to 1,033 s each on 16 vCPUs (AMD EPYC, Intel Xeon)."]}